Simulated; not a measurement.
{"formula": "La5Rh2Sn", "space_group": "I4/mcm", "property": "orbital make-up of the electronic states", "method": {"name": "r²SCAN, with Löwdin's projections of the states", "program": "our DFT code", "known_error": "In our tests on 61 crystals, our DFT code and VASP agreed within 0.05 eV on a centre and 1 point on a share nine times in ten, but another choice of orbitals often changes a share by 10 to 60% of itself, and typically moves a centre by 0.1 eV, or by 0.3 for an early metal's d and 0.7 for a metal's p."}, "notes": ["Our DFT code projects the states on free atoms' orbitals, made orthogonal by Löwdin's method, and our own script averages over energy, so counts and shares are approximate.", "A shell's centre is the mean energy of the middle 80% of its filled states, over all its element's atoms, and its marks are the means around their 10% and 90% points. Its count includes its share of the bonds, so a formally empty shell has one too.", "Energies are from the Fermi level, and states are counted down to −12 eV, or −17 for La 5d, Sn 5s and Sn 5p. A shell may have gaps between its marks, so its centre is a mean and needn't be a level. Weight in a distant band can pull a mark far out, and the centre too.", "Densities of states are of both spins, and are converged to about 5%, except beside narrow peaks and in dips. Those at the Fermi level are averaged over about 0.1 eV, so beside a steep edge they take in its tail.", "The rest of the states lies in shells that aren't named, such as most elements' outer s, or in no orbital, as between the atoms. Most metals' empty p shells aren't projected on, so their neighbours' counts and shares take in part of that weight.", "The d shell of La is wide enough to take in part of the neighbours' states, so its weight in the filled states and at the Fermi level can be too high.", "The f shell of La is empty in the free atom, so its count is mixed in from other states, and its weight in the filled states and at the Fermi level depends much on the projection.", "These states are calculated without spin–orbit coupling, which would split Sn 5p."], "caution": "The crystal's structure or ground state is in some doubt; see the notes after the results.", "structure": {"cell": {"a": 8.135, "c": 14.093}, "sites": [["La", "4c", 0, 0, 0], ["La", "16l", 0.1603, 0.6603, 0.1345], ["Rh", "8h", 0.3584, 0.8584, 0], ["Sn", "4a", 0, 0, 0.25]], "relaxed_in": "r²SCAN", "starting_structure": "a calculated one from the Alexandria database"}, "values": {"filled_shells": {"La 5d": {"electrons_per_atom": 2.1, "centre_eV": -1.82, "lower_mark_eV": -3.6, "upper_mark_eV": -0.2}, "La 4f": {"electrons_per_atom": 0.2, "centre_eV": -1.59, "lower_mark_eV": -2.9, "upper_mark_eV": -0.2}, "Rh 4d": {"electrons_per_atom": 8.3, "centre_eV": -2.52, "lower_mark_eV": -3.1, "upper_mark_eV": -1.8}, "Sn 5s": {"electrons_per_atom": 1.4, "centre_eV": -7.14, "lower_mark_eV": -7.3, "upper_mark_eV": -6.3}, "Sn 5p": {"electrons_per_atom": 3.0, "centre_eV": -1.74, "lower_mark_eV": -2.9, "upper_mark_eV": -0.8}}, "states_at_the_fermi_level_per_eV_per_atom": 0.82, "mean_states_per_eV_per_atom_in_ranges_from_the_fermi_level": {"−1.5 to 0 eV": 0.66, "−0.3 to 0 eV": 1.02, "0 to 0.3 eV": 0.73, "0 to 1.5 eV": 1.35}, "shares_at_the_fermi_level_percent": {"La 5d": 67, "Rh 4d": 8, "La 4f": 6, "Sn 5p": 5, "the rest": 14}, "states_at_the_fermi_level_per_eV_per_atom_of_its_element": {"La 5d": 0.87, "La 4f": 0.082, "Rh 4d": 0.25, "Sn 5s": 0.024, "Sn 5p": 0.31}}, "ground_state": {"method": "r²SCAN", "program": "our DFT code", "energy_above_hull_meV_per_atom": 22, "magnetic_order": "ferromagnetic"}, "notes_on_the_results": {"notes": ["Within 1.5 eV of the Fermi level the density of states, per eV and atom and averaged over about 0.1 eV, is highest (1.87) at +0.95 eV. Within 1.5 eV of the Fermi level it is lowest (0.14) at −0.95 eV.", "The remaining notes are on the crystal's structure and ground state.", "DFT often gives a metal weak moments that the real one lacks, so this one's may not be real."]}, "run_times": {"this_property": ["Our DFT code, r²SCAN single point with density of states (16 atoms, 5×5×5 k-mesh, 10×10×10 k-mesh for the density of states, spin-polarised): 1.9 min on 16 vCPUs (AMD EPYC)."]}}